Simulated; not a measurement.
{"formula": "CrPTeS3", "space_group": "C2/m", "property": "band gap and magnetic moments under pressure", "method": {"name": "r²SCAN+rVV10, from cells of slightly less and more volume with the shape and atoms relaxed, at 0 K", "program": "dft", "known_error": "In our tests of r²SCAN on nine mostly stiff crystals without moments, the gap's dE/d ln V was on average 1.0 eV from the measured one and its dE/dP 7 meV per GPa, though a soft crystal's error per GPa can be many times that, and those tests say nothing of a magnet's slopes."}, "notes": ["Its molecules, chains or layers are only weakly bound to one another, so the modulus, and any slope per GPa, is rough.", "The slopes leave out spin–orbit coupling, which can change them.", "The remaining notes are on the crystal's structure and ground state.", "Without a U, the gap in r²SCAN+rVV10 of a compound with moments on an open d shell can be several times too narrow.", "r²SCAN+rVV10 can choose the wrong magnetic order, or give one to a crystal that really has none."], "structure": {"cell": {"a": 11.77, "b": 7.607, "c": 6.243, "beta": 90.88}, "sites": [["Cr", "4g", 0, 0.2287, 0], ["P", "4i", 0.1939, 0, 0.1565], ["Te", "4i", 0.4033, 0, 0.222], ["S", "4i", 0.1222, 0, 0.8485], ["S", "8j", 0.1356, 0.2253, 0.2884]], "relaxed_in": "r²SCAN+rVV10", "starting_structure": "a calculated one from the Open Quantum Materials Database"}, "values": {"gap_slope_with_pressure_meV_per_GPa": -114, "gap_slope_with_log_volume_eV": 2.44, "least_direct_gap_slope_with_log_volume_eV": 1.99, "log_moment_slope_with_log_volume": 0.13, "hydrostatic_bulk_modulus_GPa": 21.4}, "ground_state": {"method": "r²SCAN+rVV10", "program": "dft", "energy_above_hull_meV_per_atom": 70, "band_gap_eV": 1.08, "band_gap_with_spin_orbit_eV": 1.05, "magnetic_order": "antiferromagnetic"}, "notes_on_the_results": {"notes": ["With 2% less and more volume (steps of 0.02 in ln V), and the shape and atoms relaxed, in the same magnetic order, the pressure changes by +0.47 and −0.39 GPa, which is a bulk modulus of 21.4 GPa. Each 1% of volume changes a by 0.10%, b by 0.12% and c by 0.77%, and the angles too.", "The r²SCAN+rVV10 gap changes by −50 meV when squeezed and by +47 meV when stretched, so dE/d ln V is 2.44 eV and dE/dP is −113.7 meV per GPa.", "The least direct gap changes by −41 meV when squeezed and by +38 meV when stretched, so its dE/d ln V is 1.99 eV and its dE/dP is −92.7 meV per GPa.", "The integral of the spin density's size, which is 0.60 μB per atom, changes by −0.28% when squeezed and by +0.25% when stretched, so d ln m/d ln V is 0.13."]}, "run_times": {"this_property": ["r²SCAN+rVV10 relaxation in a fixed cell, 9 runs (24 atoms, 72 k-points, spin-polarised): from 42 s (1 step) to 2.3 min (5 steps) on 16 vCPUs (AMD EPYC), summing to 16 min.", "r²SCAN+rVV10 single point with band energies, 3 runs (24 atoms, 72 k-points, spin-polarised): from 29 s (bands at 38 k-points) to 48 s (bands at 62 k-points) on 16 vCPUs (AMD EPYC), summing to 2.0 min.", "Together these used 4.9 vCPU-hours."]}}